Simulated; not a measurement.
{"formula": "MgV2O4", "space_group": "P-1", "property": "altermagnetism and spin splitting", "method": {"name": "r²SCAN+U (U = 1 eV on V)", "program": "dft", "known_error": "Its classing of a given order agreed with a second analysis for all 137 antiferromagnets in our tests, so it is as sure as the calculated order and structure."}, "notes": ["These values belong to the calculated collinear order, which may well not be the real one, and another order would have others.", "In the calculated order, spins are opposed in half of the V–V pairs at 2.93 Å and in all at 2.96 Å. The real crystal's pattern can be another.", "The remaining notes are on the crystal's structure and ground state.", "In our tests on oxides, the gap in r²SCAN with a U missed measured ones by 0.5 eV on average, and was about as often too wide as too narrow.", "r²SCAN+U can choose the wrong magnetic order, or give one to a crystal that really has none.", "With a U, an order of the d orbitals can distort a crystal far more than it really does."], "structure": {"cell": {"a": 2.959, "b": 5.135, "c": 5.189, "alpha": 103.39, "beta": 105.72, "gamma": 90.68}, "sites": [["Mg", "1a", 0, 0, 0], ["V", "2i", 0.2359, 0.7339, 0.4615], ["O", "2i", 0.142, 0.3515, 0.2966], ["O", "2i", 0.3748, 0.1062, 0.7409]], "relaxed_in": "r²SCAN+U (U = 1 eV on V)", "starting_structure": "a calculated one from the Materials Project"}, "values": {"is_altermagnet": false, "largest_spin_moment_within_a_sphere_μB": 1.46}, "measured": ["Measured on MgV2O4 (tetragonally distorted spinel, I-4m2): ordered moment 0.47 μB (for V, neutron diffraction)."], "ground_state": {"method": "r²SCAN+U", "program": "dft", "energy_above_hull_meV_per_atom": 57, "magnetic_order": "antiferromagnetic"}, "notes_on_the_results": {"notes": ["It isn't an altermagnet, since a translation takes one spin's atoms to the other's, which makes the two spins' bands the same at every k-point. None of the orders that were searched is one.", "The remaining notes are on the crystal's structure and ground state.", "The crystal's relaxation began in space group C2/m with 7 atoms in the primitive cell, and didn't keep that symmetry.", "The crystal lies 57 meV per atom above another structure of this formula, one from the Materials Project in space group I4_1/a."]}}